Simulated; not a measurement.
{"film": "amorphous Ga₂O₃", "defect": "one added H", "method": "Plane-wave PAW DFT in VASP 6.6.1, with the potentials In_d, Ga_d_GW, Zn, O and H, at 450 eV, in a periodic amorphous cell of about 72 metal atoms, made self-consistent at the one k-point (¼, ¼, ¼). Each run begins with a rough one in PBEsol, which in a charged cell gives a BRMIX warning, as it starts from neutral atoms. Every run is a single point at a structure that r²SCAN relaxed in our DFT code, in a cell that a learned potential had quenched. A defect's structure is a minimum from a search about one site. It needn't be the lowest there, nor its charge the stable one. The cell has one defect for about 100 O, and a uniform background cancels any charge. Its O are matched to the perfect film's by the least movement, which also names any vacant site, and a distance from the defect is from the nearest of that site and its H. r²SCAN and LAK are meta-GGAs, and HSE06 is a screened hybrid. A shift is a core electron's binding energy, as XPS sees it, less its element's mean in the perfect cell. An initial-state shift has no hole, and is that of the depth of r²SCAN's 1s level, for the metals too. A shift with the hole comes from the cost in total energy of taking an electron from one atom's O 1s, In 3d, Ga 2p or Zn 2p shell and out of the cell, while the valence electrons relax, without spin, and the atoms and the other core electrons are held. That cost less the 1s level's depth is set against its mean over eight O, or two atoms of that metal, drawn at random from the perfect cell, and the difference is added to the initial-state shift. A defect's cell is aligned with the perfect one on the levels of the half of the atoms that lie furthest from the defect. The atoms described are any hydroxyl's O, the nearest metal to any H on metal and, where electrons are trapped, the nearby metal or pair of metals whose spheres gain most s electrons in r²SCAN. Beside an H, those must also match the metals that hold the electrons in our DFT code. If that leaves no O or no metal, the most changed one is added, which is that within 4 Å whose 1s level the defect moves most, up or down. In, Ga and Zn count as bonded to O within 2.65, 2.35 and 2.5 Å, and to H within 2.45, 2.2 and 2.25, and H to O within 1.3.", "film's_making": "The film is modelled by 8 cubic, periodic and stoichiometric cells of 180 atoms, with no surface and no hydrogen of their own. A learned potential cooled each from a melt, at 10 K/ps from 1,900 to 700 K, at no pressure. r²SCAN relaxed the cells to zero pressure, though a cube keeps a shear stress of about 1 GPa, and aged them: it put a vacancy (neutral, and +2) or a proton at each O, or a hydride beside each metal atom, relaxed, undid that and relaxed again, and kept any form that was over 0.04 eV lower with no O–O or metal–metal bond. A wider search can still find lower ones. A sputtered or ALD film isn't made so, and its structure may differ.", "known_errors": "An initial-state shift can have the wrong sign beside a defect: in our first 450 or so defects, r²SCAN's hole added 0.4 to 1.0 eV at a hydroxyl, and took 0.3 to 1.0 eV from a metal with trapped electrons, 0.2 ± 0.1 from a hydride's metal and 0.1 ± 0.2 from an O beside a vacancy. Beside a charged defect that was alone, with no free carriers, the shifts would be roughly 0.2 eV higher for each positive charge and lower for each negative one, which can be 100% of them, and that isn't added. The few drawn atoms leave the zero of the shifts with a hole unsure by about 0.04 eV, or 8% of a shift of 0.5 eV. In five defects' cells, a cutoff of 600 eV or four k-points moved r²SCAN's shifts by at most 0.01 eV, or 2% of their mean size. Between gases, such shifts were within about 5% of those of PySCF with all electrons, though each metal had only two or three gases. No larger cell was tried, and no second code has repeated a film.", "lab_check": "Against hydroxyls' measured O 1s shifts in eight crystalline hydroxides and oxyhydroxides, r²SCAN's were 14% (0.16 eV) off on average, mostly too small, which passes our bar of 25%. LAK's and HSE06's were 12% off. In amorphous InGaZnO₄, ZnGa₂O₄ and ZnAl₂O₄, seven separations of O 1s from a metal's line, less the same in that metal's own oxide, were 92% (0.23 eV) off in r²SCAN, which misses that bar, though the sources themselves scatter by 0.1 to 0.3 eV. The shifts of metal–metal bonds in GaSe and InSe had the right sign and were 33% too small, but are too few for a test. No shift at a vacancy or a hydride was checked.", "series": "XPS shifts: added H atoms in amorphous Ga₂O₃", "cell": {"name": "cell 5, site 165", "atoms_with_no_defect": "Ga72 O108", "side_Å": 12.87, "film's_density_g/cm³": 5.26}, "charge": "−1", "hydrogen_is": "a hydroxyl", "atoms_within_4_Å_of_the_defect_or_described_below,_by_their_numbers_in_this_cell,_xyz_in_Å": "H 180: 0.00 0.00 0.00; O 78: -0.46 0.60 0.62; O 165: 0.19 -1.82 -0.75; Ga 42: 0.08 -0.02 2.25; O 106: -1.73 -0.03 -1.70; O 115: 2.33 0.50 0.74; O 160: 0.99 1.60 -1.65; Ga 59: -2.36 0.88 -0.02; O 93: -0.24 -1.81 1.93; Ga 20: -1.70 -1.81 -0.95; Ga 22: -0.35 0.82 -2.65; Ga 39: 2.00 2.17 0.03; O 75: -2.79 -0.95 0.35; Ga 4: 0.74 -2.92 0.72; O 123: -1.81 2.52 -0.82; O 177: 0.69 2.99 1.22; Ga 2: 3.26 -0.91 -0.13; Ga 41: 1.04 -2.22 -2.47; O 126: 0.35 -0.77 -3.50; O 105: 1.59 -0.10 3.23; O 119: 2.68 -1.63 -1.78; O 111: -2.78 1.52 1.76; O 143: 2.55 -2.46 0.83; Ga 6: -0.64 3.68 0.09; O 113: -0.91 0.55 3.76; O 80: -1.71 -3.52 -0.17; Ga 44: 0.85 4.82 -1.50", "about_this_form": ["Its H is bonded as at charge +1, and metals nearby trap the two further electrons. Except in Ga-rich films with no In, such forms nearly always lie over their site's form at +1 in HSE06, even with the Fermi level at the conduction edge.", "The film doesn't go back once this defect is undone, so its changes include a lasting rearrangement."], "atoms": [{"line": "O 1s of atom 78", "is": "a hydroxyl's O", "neighbours_(and_how_many_O_each_metal_has)": "Ga at 1.83 Å (4 O), Ga at 2.03 Å (6 O); H at 0.978 Å", "from_the_defect_Å": 0.98, "in_the_perfect_film": "Ga at 1.81 Å (4 O), Ga at 1.83 Å (4 O), Ga at 2.09 Å (6 O)", "moved_from_there_Å": 1.41, "initial-state_shift_in_r²SCAN_eV": 0.35, "of_which_the_change_from_the_perfect_film_eV": 0.34, "shift_with_the_hole_eV": {"r²SCAN": 0.95, "LAK": 1.05, "HSE06": 0.96}}, {"line": "Ga 2p of atom 44", "is": "a metal with a share of the trapped electrons", "neighbours": "O at 1.88, 1.89 and 1.93 Å; nearest metal Ga at 2.45 Å", "from_the_defect_Å": 5.11, "in_the_perfect_film": "O at 1.81, 1.82, 1.85 and 1.86 Å; nearest metal Ga at 3.03 Å", "moved_from_there_Å": 0.29, "s_electrons_gained_in_r²SCAN": 0.12, "initial-state_shift_in_r²SCAN_eV": -0.16, "of_which_the_change_from_the_perfect_film_eV": -0.07, "shift_with_the_hole_eV": {"r²SCAN": -0.55, "LAK": -0.58, "HSE06": -0.61}}, {"line": "Ga 2p of atom 6", "is": "a metal with a share of the trapped electrons", "neighbours": "O at 1.88, 1.88 and 1.97 Å; nearest metal Ga at 2.45 Å", "from_the_defect_Å": 3.74, "in_the_perfect_film": "O at 1.83, 1.84, 1.86 and 1.87 Å; nearest metal Ga at 2.91 Å", "moved_from_there_Å": 0.82, "s_electrons_gained_in_r²SCAN": 0.09, "initial-state_shift_in_r²SCAN_eV": -0.05, "of_which_the_change_from_the_perfect_film_eV": -0.22, "shift_with_the_hole_eV": {"r²SCAN": -0.44, "LAK": -0.47, "HSE06": -0.48}}], "other_atoms_within_4_Å": {"columns": "the atom (and its neighbours), its distance from the defect in Å, its initial-state shift in r²SCAN, and the change in that from the perfect film, in eV", "rows": ["O 165 (Ga3) 1.98 -0.42 0.20", "Ga 42 (4 O) 2.25 0.18 0.22", "O 106 (Ga4) 2.42 -0.37 -0.01", "O 115 (Ga3) 2.49 -0.18 0.23", "O 160 (Ga3) 2.50 -0.46 0.27", "Ga 59 (6 O, was 5 O) 2.52 -0.33 -0.36", "O 93 (Ga3) 2.66 -0.10 -0.05", "Ga 20 (5 O) 2.66 -0.58 0.06", "Ga 22 (5 O, was 4 O) 2.80 -0.01 0.13", "Ga 39 (5 O, was 6 O) 2.95 0.01 0.19", "O 75 (Ga3) 2.96 -0.11 -0.20", "Ga 4 (5 O) 3.10 0.11 0.28", "O 123 (Ga3) 3.21 -0.31 -0.30", "O 177 (Ga3) 3.30 -0.26 -0.36", "Ga 2 (5 O) 3.39 -0.06 0.22", "Ga 41 (5 O) 3.48 -0.32 0.16", "O 126 (Ga3) 3.60 -0.07 0.04", "O 105 (Ga3) 3.61 -0.15 0.19", "O 119 (Ga3) 3.61 -0.53 0.18", "O 111 (Ga3) 3.62 -0.28 -0.25", "O 143 (Ga3) 3.64 0.10 0.14", "O 113 (Ga3) 3.90 0.78 0.20", "O 80 (Ga3) 3.92 -0.01 -0.03"]}, "initial-state_shifts_in_r²SCAN_of_the_cell's_107_O_other_than_a_hydroxyl's": {"mean_change_from_the_perfect_film_of_the_15_within_4_Å_eV": 0.02, "greatest_eV": {"here": 1.33, "at_the_same_sites_in_the_perfect_film": 1.3}, "number_over_+0.8_eV": {"here": 1, "at_the_same_sites_in_the_perfect_film": 1}}, "rough_addition_to_the_shifts_beside_the_defect_if_it_were_alone,_with_no_background_or_free_carriers,_as_a_point_charge_in_the_film's_calculated_static_permittivity_eV": -0.24, "mean_seconds_for_one_hole_on_16_vCPUs,_with_the_last_two_starting_from_r²SCAN's_orbitals": {"the start in PBEsol": 322, "r²SCAN": 418, "LAK": 392, "HSE06": 3062}, "run_times": ["r²SCAN ground state, with core levels and field gradients, in VASP, 2 runs (180 to 181 atoms): 709 to 764 s each on 16 vCPUs (AMD EPYC).", "single points with a core hole in r²SCAN, then LAK, then HSE06, in VASP, 3 runs (181 atoms): 3,872 to 4,409 s each on 16 vCPUs (AMD EPYC).", "LAK ground state, with core levels and field gradients, in VASP (181 atoms): 768 s on 16 vCPUs (AMD EPYC).", "HSE06 ground state, with core levels and field gradients, in VASP (181 atoms): 3,254 s on 16 vCPUs (Intel Xeon)."]}